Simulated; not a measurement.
{"formula": "Rb2YScSe4", "space_group": "P2/m", "property": "spin–orbit splittings at the band edges", "method": {"name": "r²SCAN with spin–orbit coupling", "program": "dft", "known_error": "In our tests on 11 semiconductors with no atom heavier than tellurium, r²SCAN's split-off energies were typically 5% under the measured ones (in Carrier and Wei, arXiv:cond-mat/0403409), while its gaps are usually too narrow, and its spin splittings have had only one test against measurement (Sakano et al., arXiv:1205.3005)."}, "notes": ["The bands, and so the gap, were made self-consistent with spin–orbit coupling, with no atom moved.", "The crystal has an inversion, which with time reversal keeps every level twofold, so no band's spins are split.", "Coordinates of k are in the reciprocal axes of the conventional cell.", "The remaining notes are on the crystal's structure and ground state.", "The gap in r²SCAN+rVV10 is typically 20 to 30% too narrow, by our tests."], "caution": "Some of these results are doubtful; see the notes after them.", "values": {"r²SCAN_gap_without_the_coupling_eV": 1.94, "r²SCAN_gap_with_the_coupling_eV": 1.81, "valence_top_at": "Γ", "conduction_bottom_at": "zone-boundary point k = (0.5, 0.5, −0.5)", "valence_spin_splitting_meV": 0, "valence_spin_splitting_coefficient_α_eV_Å": 0, "conduction_spin_splitting_meV": 0, "conduction_spin_splitting_coefficient_α_eV_Å": 0}, "structure": {"cell": {"a": 7.102, "b": 4.102, "c": 8.219, "beta": 106.72}, "sites": [["Rb", "1a", 0, 0, 0], ["Rb", "1e", 0.5, 0.5, 0], ["Y", "1f", 0, 0.5, 0.5], ["Sc", "1g", 0.5, 0, 0.5], ["Se", "2m", 0.2426, 0, 0.6951], ["Se", "2n", 0.2804, 0.5, 0.3098]], "relaxed_in": "r²SCAN+rVV10", "starting_structure": "a calculated one from the Alexandria database"}, "ground_state": {"method": "r²SCAN+rVV10", "program": "dft", "energy_above_hull_meV_per_atom": 10, "magnetic_order": "none"}, "notes_on_the_results": {"notes": ["Without the coupling, the valence edge at Γ has three levels within 372 meV. With it, the second pair of levels there lies 175 meV lower than the first, and the third 612 meV lower. The closest fit to one threefold level has a split-off energy of 403 meV. That doesn't count as a value, since levels so far apart may be unrelated, and fit by chance.", "Without the coupling, the conduction edge isn't a threefold level that lies clear of the other bands, so it gets no split-off energy."]}, "run_times": {"this_property": ["r²SCAN single point, 2 runs (8 atoms): 6 s (36 k-points) and 29 s (168 k-points) on 4 vCPUs (Intel Xeon).", "r²SCAN single point with band energies, 2 runs (8 atoms, 36 k-points): 7 s (bands at 31 k-points) and 12 s (bands at 108 k-points) on 4 vCPUs (Intel Xeon).", "r²SCAN+SOC single point with band energies (8 atoms, 36 k-points, with a search for the band edges over many further k-points): 19 s on 16 vCPUs (Intel Xeon).", "Together these used 8.7 vCPU-minutes."]}}